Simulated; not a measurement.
{"formula": "Hf3RhPd2Al3", "space_group": "P-62m", "property": "electric field gradients and quadrupole couplings", "method": {"name": "r²SCAN", "program": "our DFT code", "known_error": "In our tests on 74 crystals, 83 quadrupole couplings of various elements lay typically 10% from the measured ones, and within 25% four times in five, though small ones can be far off."}, "notes": ["The gradients are for atoms at rest. Vzz is the tensor's principal value of largest size. A coupling is the size of eQVzz/h, for the isotope's tabulated quadrupole moment Q (Stone, IAEA, INDC(NDS)-0833, 2021).", "Spin–orbit coupling is left out, which can move the gradients at and beside Hf. In our tests it moved some heavy elements' by next to nothing, and Bi's in Bi₂Se₃ by over half.", "The gradient at Pd is what is left of large parts that cancel. In our repeats of gradients over 0.3 × 10²¹ V/m² that passed our other checks, our DFT code's and VASP's sizes differed by over a quarter at 3 of 36 sites of Pd and 12 of 55 of Pt."], "caution": "Some of these results are doubtful; see the notes after them.", "structure": {"cell": {"a": 6.56, "c": 4.153}, "sites": [["Hf", "3f", 0.4142, 0, 0], ["Rh", "1a", 0, 0, 0], ["Pd", "2d", "1/3", "2/3", 0.5], ["Al", "3g", 0.7583, 0, 0.5]], "relaxed_in": "r²SCAN", "starting_structure": "a calculated one from the Alexandria database"}, "values": {"sites": {"Hf": {"Vzz_1e21_V_per_m2": -11.3, "asymmetry": 0.39, "isotope": "177Hf", "quadrupole_coupling_size_MHz": 918, "highest_NQR_line_MHz": 194}, "Rh": {"Vzz_1e21_V_per_m2": -6.34, "asymmetry": 0.0}, "Pd": {"Vzz_1e21_V_per_m2": -8.43, "asymmetry": 0.0, "isotope": "105Pd", "quadrupole_coupling_size_MHz": 134, "highest_NQR_line_MHz": 40.3}, "Al": {"Vzz_1e21_V_per_m2": -1.21, "asymmetry": 0.75, "Vzz_axis": "along c", "isotope": "27Al", "quadrupole_coupling_size_MHz": 4.28, "highest_NQR_line_MHz": 1.18}}}, "ground_state": {"method": "r²SCAN", "program": "our DFT code", "energy_above_hull_meV_per_atom": 21, "magnetic_order": "none"}, "notes_on_the_results": {"notes": ["By Löwdin's projections, Al's p orbital along the axis of Vzz holds 0.92 electrons, and the two across it 0.78 each on average. These counts move charge from anions to cations, so they compare only between sites with like neighbours, and to about 0.03 electron. In our tests an imbalance of under 0.2 electron followed the gradient poorly.", "At Hf, Rh and Pd, a coarser mesh of k-points may change the gradient by up to a quarter, or by 0.04 × 10²¹ V/m² where it is small."]}, "run_times": {"this_property": ["Our DFT code, r²SCAN single point with electric field gradients (9 atoms, 3,380 k-points): 16 s on 16 vCPUs (AMD EPYC).", "Our DFT code, r²SCAN single point with electric field gradients (9 atoms, 1,500 k-points): 57 s on 4 vCPUs (Intel Xeon).", "Our DFT code, r²SCAN single point (9 atoms, 768 k-points): 47 s on 4 vCPUs (Intel Xeon).", "Together these used 11 vCPU-minutes."]}}